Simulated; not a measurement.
{"title": "C₂H₂(g) → C₂H₂*, at a bare C atom on otherwise H-covered diamond(001)-2×1", "sort": "addition to dangling bonds", "process": "epitaxy on diamond from the vapour, or its doping, pretreatment or contamination", "equation": "C₂H₂(g) → C₂H₂*", "surface": "H-covered diamond(001)-2×1: rows of dimers, eight to a cell. Each dangling bond bears H, except at the reacting site. The site is the two atoms of one dimer (C and C), of which the first bears nothing and the second H. The step takes place at the first of those two atoms. What it costs to uncover a site isn't counted. In the equation, * marks a group on the surface.", "molecules": ["acetylene"], "series": [{"series": "addition to dangling bonds, as the reaction changes (crystal: diamond; face: (001)-2×1; cover of the other sites: H; other atom's group: H; at a bare C atom)", "what_changes": "the reaction", "here": "C₂H₂(g) → C₂H₂*"}, {"series": "addition to dangling bonds, as the crystal changes (reaction: C₂H₂(g) → C₂H₂*; face: (001)-2×1; cover of the other sites: H; other atom's group: H)", "what_changes": "the crystal", "here": "diamond, at a bare C atom"}, {"series": "addition to dangling bonds, as the face changes (reaction: C₂H₂(g) → C₂H₂*; crystal: diamond; cover of the other sites: H; other atom's group: H; at a bare C atom)", "what_changes": "the face", "here": "(001)-2×1"}], "method": {"slab": "The slab has 7 atomic layers, and was built at the bulk's r²SCAN+rVV10 lattice constants. Its lowest two layers are held, as is the underside's ending of H on dimers. The top's reconstruction and cover were chosen, and weren't tested against others. For this record DFT relaxed all but the 48 held atoms of the slab's 143 (C₁₁₂H₃₁), in a periodic cell of 10.06 by 10.06 Å at 90° (1.01 nm²) that is 25 Å high.", "dft": "Plane-wave PAW DFT in our DFT code, with a cutoff of 510 eV (around which the plane waves fade out), a 2×2 mesh of k-points shifted from Γ by 0.5 and 0.5 of a step, Gaussian smearing of 0.02 eV and a dipole correction. Each gas is one molecule in a box, at the same cutoff. Structures were converged on r²SCAN+rVV10's own forces, to 0.03 eV/Å unless a doubt says otherwise, by our optimiser, in which a learned potential only chooses the next point. Each energy is then a single point with a search for lower electronic states, magnetic ones included. The values in HSE06-D3(BJ), rev-vdW-DF2, RPBE and ωB97M-V are such single points on r²SCAN+rVV10's structures, and not those methods' own minima or saddles. RPBE has no dispersion term, so can put a state that dispersion binds, as it does a large adsorbed molecule, far too high.", "search": "Paths were searched with the potential PET-MAD (PET-MAD-S 1.6, learned from r²SCAN without spin), with D3(BJ) added. From 1 choice of reacting atoms it relaxed 103 poses with the bonds half made, tried to climb from 10 of them to saddles, and drove the bonds from 26 other starts, and found 6 paths, repeats included. One of the lowest paths was then tried in DFT. Each saddle has a negative curvature in DFT, and was followed down on both sides. A lower path, or another reaction altogether, may exist. Any barrier between the gas and the path's start wasn't searched for in DFT.", "clusters": "A value “on a cluster” is the slab's in ωB97M-V, plus the named method's less ωB97M-V's on C6H11, which is cut from each structure around the reacting atoms, with H on its 8 cut bonds. A gas is its own cluster. Those runs are our DFT code's, all-electron and scalar-relativistic, with the functionals in x2c-TZVPPall with added diffuse functions, and with no counterpoise correction. CCSD(T) is on restricted Hartree–Fock orbitals, with a frozen core and frozen natural orbitals, in x2c-TZVPPall, and MP2 adds the step to x2c-QZVPPall with diffuse functions, without extrapolating. Whatever the cluster leaves out, such as most of a molecule's binding by dispersion, stays the hybrid's. As a test of the cut, the change from r²SCAN+rVV10 to ωB97M-V in the barrier differs by 0.02 eV between cluster and slab, or 10% of that value.", "zero_point_terms": "They are harmonic, from the vibrations of 9 atoms at and around the reacting bonds, with all the others held. Each is for r²SCAN+rVV10's own states, and needn't suit a method whose value is between others.", "warnings": "The optimiser's points go through the program's interface for dynamics, which can warn of a trajectory's energy whenever the search jumps to an unrelated structure. A real change of electronic state at a given structure shows against its single point, and is then listed as a doubt."}, "known_errors": ["This sort of step missed our check against measurements. Against the measured activation energy of acetylene's sticking on Si(001), with zero-point terms added and the lowest of our mechanisms, r²SCAN+rVV10 was 0.50 eV too low (311% of its size). On the same structures the error was 0.48 eV (302%) in HSE06-D3(BJ), 0.41 eV (255%) in rev-vdW-DF2, 0.01 eV (6%) in RPBE. An apparent activation energy of sticking is only a rough measure of the saddle's energy from the gas.", "In 94 random steps of this kind, a second search with two to four times the tries found a path more than 0.1 eV lower, or one with no barrier, in 6, where barriers averaged 1.0 eV. Six slower ones hadn't ended, and neither search can find a mechanism that wasn't among its routes.", "On our structures, mostly of non-metals, VASP's single points repeated 133 of r²SCAN+rVV10's barriers to 0.008 eV on average (1% of their mean size), and 159 reaction energies to 0.012 eV (1%). A finer k-mesh moved such values by under 0.01 eV on average (under 1%), and by 0.17 eV at most.", "Energies are electronic ones, extrapolated to no smearing, with no zero-point, thermal or entropy terms and no spin–orbit coupling. They hold for this slab and coverage, and the slab's size wasn't varied for this case."], "reacting_bonds": {"site_and_mechanism": "one C atom bonds to the bare site", "bonds_to_form": ["C144–C6"]}, "outcome": "One saddle was found on the path.", "values": [{"quantity": "barrier", "definition": "The energy of the saddle less that of the path's start.", "eV": {"r²SCAN+rVV10": 0.22, "CCSD(T) on a cluster": 0.31, "HSE06-D3(BJ)": 0.28, "rev-vdW-DF2": 0.2, "RPBE": 0.46, "ωB97M-V": 0.31}, "agreement": "The slab's 4 methods with dispersion span 0.11 eV, or 50% of r²SCAN+rVV10's value.", "zero_point_term_to_add_eV": {"r²SCAN+rVV10": -0.02}}, {"quantity": "saddle's energy from the gas", "definition": "The energy of the saddle less that of the reactants apart. It's negative where the saddle lies below the gas's level.", "eV": {"r²SCAN+rVV10": -0.01, "CCSD(T) on a cluster": 0.06, "HSE06-D3(BJ)": 0.03, "rev-vdW-DF2": -0.03, "RPBE": 0.46, "ωB97M-V": 0.07}, "agreement": "The slab's 4 methods with dispersion lie on both sides of zero, and span 0.10 eV.", "zero_point_term_to_add_eV": {"r²SCAN+rVV10": 0.01}}, {"quantity": "reverse barrier", "definition": "The energy of the saddle less that of the path's end.", "eV": {"r²SCAN+rVV10": 1.49, "CCSD(T) on a cluster": 1.48, "HSE06-D3(BJ)": 1.59, "rev-vdW-DF2": 1.37, "RPBE": 1.19, "ωB97M-V": 1.52}, "agreement": "The slab's 4 methods with dispersion span 0.22 eV, or 15% of r²SCAN+rVV10's value.", "zero_point_term_to_add_eV": {"r²SCAN+rVV10": -0.11}}, {"quantity": "adsorption energy", "definition": "The energy of the path's start less that of the reactants apart. It's negative where the gas binds, before it reacts. Only places near the reacting sites were searched.", "eV": {"r²SCAN+rVV10": -0.23, "CCSD(T) on a cluster": -0.24, "HSE06-D3(BJ)": -0.25, "rev-vdW-DF2": -0.23, "RPBE": 0.0, "ωB97M-V": -0.24}, "agreement": "The slab's 4 methods with dispersion agree on the sign, and span 0.02 eV, or 9% of r²SCAN+rVV10's value.", "zero_point_term_to_add_eV": {"r²SCAN+rVV10": 0.02}}, {"quantity": "reaction energy", "definition": "The energy of the path's end less that of the reactants apart. It's negative where the step releases energy. The product is the minimum in which this path ends, and may not be the lowest.", "eV": {"r²SCAN+rVV10": -1.5, "CCSD(T) on a cluster": -1.42, "HSE06-D3(BJ)": -1.56, "rev-vdW-DF2": -1.4, "RPBE": -0.73, "ωB97M-V": -1.45}, "agreement": "The slab's 4 methods with dispersion agree on the sign, and span 0.16 eV, or 11% of r²SCAN+rVV10's value. RPBE, without dispersion, has the same sign as r²SCAN+rVV10.", "zero_point_term_to_add_eV": {"r²SCAN+rVV10": 0.11}}], "rate_constants": {"about": "log₁₀ of rates in s⁻¹ over one saddle at one site, by harmonic transition-state theory. Each takes its method's energies, and r²SCAN+rVV10's quantum vibrations of the atoms that the zero-point terms cover, with those under 50 cm⁻¹ raised to that. The spread is that of the methods with dispersion. It isn't the whole error, since tunnelling, other paths, anharmonic motion and the other atoms' entropy are left out. None is given where a barrier is too low for the theory, or from a molecule that the method binds by under 3kT. They haven't been checked against measurements, and aren't rates of growth or etching.", "tables": [{"of": "From the gas over the saddle. It's for a free site and an ideal gas at 1 Torr, and holds while adsorbed molecules mostly desorb again. None is given where they would mostly fill the site.", "rates": [{"celsius": 700, "log10_per_second": {"r²SCAN+rVV10": 3.3, "CCSD(T) on a cluster": 2.9, "HSE06-D3(BJ)": 3.1, "rev-vdW-DF2": 3.4, "RPBE": 0.8, "ωB97M-V": 2.9}, "spread_in_decades": 0.5}, {"celsius": 900, "log10_per_second": {"r²SCAN+rVV10": 3.4, "CCSD(T) on a cluster": 3.1, "HSE06-D3(BJ)": 3.2, "rev-vdW-DF2": 3.5, "RPBE": 1.4, "ωB97M-V": 3.0}, "spread_in_decades": 0.5}, {"celsius": 1100, "log10_per_second": {"r²SCAN+rVV10": 3.5, "CCSD(T) on a cluster": 3.2, "HSE06-D3(BJ)": 3.3, "rev-vdW-DF2": 3.5, "RPBE": 1.7, "ωB97M-V": 3.2}, "spread_in_decades": 0.3}]}, {"of": "Backwards from the path's end over the saddle.", "rates": [{"celsius": 700, "log10_per_second": {"r²SCAN+rVV10": 7.1, "CCSD(T) on a cluster": 7.2, "HSE06-D3(BJ)": 6.6, "rev-vdW-DF2": 7.7, "RPBE": 8.7, "ωB97M-V": 7.0}, "spread_in_decades": 1.1}, {"celsius": 900, "log10_per_second": {"r²SCAN+rVV10": 8.4, "CCSD(T) on a cluster": 8.5, "HSE06-D3(BJ)": 8.0, "rev-vdW-DF2": 8.9, "RPBE": 9.7, "ωB97M-V": 8.3}, "spread_in_decades": 0.9}, {"celsius": 1100, "log10_per_second": {"r²SCAN+rVV10": 9.4, "CCSD(T) on a cluster": 9.4, "HSE06-D3(BJ)": 9.0, "rev-vdW-DF2": 9.8, "RPBE": 10.5, "ωB97M-V": 9.3}, "spread_in_decades": 0.8}]}]}, "states": {"about": "All of these are r²SCAN+rVV10's, unless a key names another method. An atom's number is its place in the cell, and a bonded neighbour is any atom within about 1.3 times the sum of the covalent radii, which at a saddle can be a mere contact. Energies count from the surface before the step, with any arriving gas far away. An imaginary wavenumber is from DFT's curvature along a direction that the optimiser's model gave, so its size is a lower limit. Stiff vibrations are the harmonic ones above 1300 cm⁻¹, of the atoms around the reacting bonds alone. Bader's charges are left out where their basins were doubtful, and on a slab with covalent bonds between like atoms, where their signs can mislead. Löwdin's are on another scale, and are too positive by the electrons that their orbitals miss, as their mean shows. Atoms' moments are Hirshfeld's. A slab's gap and edges are those of the whole thin slab at its k-points, surface states and underside included, so they aren't the material's own. Those points omit Γ, so they can overstate even the slab's gap, and serve only to compare states. Where a molecule has no bound empty level, its LUMO is a state of its box. The dipole is the whole cell's, and is positive where its positive end is on top.", "in_order": [{"state": "the surface before the step", "is": "a minimum", "stiff_vibrations_per_cm": [3023], "bonded_neighbours_Å": {"C6": "C22 1.51, C26 1.51, C7 1.59"}, "bader_charges_e": {"C6": -0.09}, "loewdin_charges_e": {"C6": -0.02, "mean of all atoms": 0.02}, "moments_muB": {"cell": 1.0, "C6": 0.65}, "gap_eV": {"r²SCAN+rVV10": 2.67, "HSE06-D3(BJ)": 3.39}, "band_edges_from_the_vacuum_eV": {"r²SCAN+rVV10": {"highest_filled": -4.39, "lowest_empty": -1.72}, "HSE06-D3(BJ)": {"highest_filled": -4.82, "lowest_empty": -1.44}}, "dipole_e_Å": 0.03}, {"state": "the arriving gas", "is": "a molecule of C₂H₂", "stiff_vibrations_per_cm": [2062, 3416, 3518], "bonded_neighbours_Å": {"C144": "H147 1.06, C145 1.20"}, "loewdin_charges_e": {"C144": -0.16, "mean of all atoms": 0.05}, "homo_lumo_gap_eV": {"r²SCAN+rVV10": 7.35, "HSE06-D3(BJ)": 7.76}}, {"state": "the path's start", "is": "a minimum", "energy_eV": -0.23, "lengths_Å": {"C144–C6": 3.34}, "stiff_vibrations_per_cm": [2034, 3019, 3257, 3476], "bonded_neighbours_Å": {"C6": "C22 1.51, C26 1.51, C7 1.59", "C144": "H147 1.07, C145 1.20"}, "loewdin_charges_e": {"C6": -0.02, "C144": -0.16, "mean of all atoms": 0.02}, "moments_muB": {"cell": 1.0, "C6": 0.6}, "gap_eV": {"r²SCAN+rVV10": 2.5, "HSE06-D3(BJ)": 3.24}, "dipole_e_Å": 0.01}, {"state": "the saddle", "is": "a saddle", "energy_eV": -0.01, "lengths_Å": {"C144–C6": 2.39}, "imaginary_wavenumber_per_cm": 266, "stiff_vibrations_per_cm": [1915, 3040, 3381, 3462], "bonded_neighbours_Å": {"C6": "C26 1.52, C22 1.52, C7 1.59", "C144": "H147 1.07, C145 1.22"}, "bader_charges_e": {"C6": -0.06, "C144": -0.11, "sum over the atoms from the gas": -0.04}, "loewdin_charges_e": {"C6": 0.01, "C144": -0.17, "mean of all atoms": 0.02}, "moments_muB": {"cell": 1.0, "C6": 0.51, "C145": 0.25}, "gap_eV": {"r²SCAN+rVV10": 2.12, "HSE06-D3(BJ)": 2.75}, "dipole_e_Å": -0.04}, {"state": "the path's end", "is": "a minimum", "energy_eV": -1.5, "lengths_Å": {"C144–C6": 1.51}, "stiff_vibrations_per_cm": [1637, 3046, 3098, 3237], "bonded_neighbours_Å": {"C6": "C144 1.51, C22 1.56, C26 1.57, C7 1.63", "C144": "H147 1.09, C145 1.31, C6 1.51"}, "bader_charges_e": {"C6": 0.02, "C144": 0.01, "sum over the atoms from the gas": -0.09}, "loewdin_charges_e": {"C6": 0.03, "C144": -0.14, "mean of all atoms": 0.02}, "moments_muB": {"cell": 1.0, "C145": 0.8}, "gap_eV": {"r²SCAN+rVV10": 2.61, "HSE06-D3(BJ)": 3.28}, "dipole_e_Å": -0.05}]}, "structures": {"about": "Positions in Å of the reacting groups and the atoms that hold them, with the vacuum along +z. The slab is periodic in its plane, so two bonded atoms may be printed a cell apart. The minima and saddles are r²SCAN+rVV10's.", "the path's start": "C6 4.25 3.77 12.10; C7 5.84 3.77 12.18; C22 3.85 2.50 11.39; C26 3.85 5.05 11.39; C144 3.18 4.14 15.24; C145 2.76 4.39 16.34; H146 2.39 4.61 17.31; H147 3.55 3.92 14.26", "the saddle": "C6 4.25 3.77 12.12; C7 5.84 3.77 12.18; C22 3.85 2.50 11.40; C26 3.85 5.04 11.40; C144 3.63 3.71 14.42; C145 4.30 4.41 15.17; H146 5.00 5.08 15.60; H147 2.87 3.01 14.16", "the path's end": "C6 4.24 3.76 12.22; C7 5.87 3.77 12.17; C22 3.87 2.50 11.39; C26 3.86 5.05 11.40; C144 3.71 3.70 13.64; C145 4.21 4.28 14.70; H146 5.03 4.91 14.99; H147 2.82 3.09 13.78"}, "run_times": ["relaxations with the learned potential PET-MAD and D3(BJ) (143 atoms): 47 s on 8 vCPUs (AMD EPYC).", "search for the step's paths with the learned potential PET-MAD and D3(BJ) (147 atoms): 3,335 s on 16 vCPUs (Intel Xeon).", "r²SCAN+rVV10 relaxation in our DFT code, with the learned potential PET-MAD choosing the steps, 2 runs (143 to 147 atoms): 435 to 603 s each on 16 vCPUs (Intel Xeon).", "r²SCAN+rVV10 single point in our DFT code, with a search for lower electronic states, 5 runs (143 to 147 atoms): 122 to 435 s each on 16 vCPUs (AMD EPYC, Intel Xeon, Intel Xeon 6975P-C).", "r²SCAN+rVV10 relaxation of a molecule in our DFT code, with the learned potential PET-MAD choosing the steps (4 atoms): 30 s on 8 vCPUs (AMD EPYC).", "r²SCAN+rVV10 single point of a molecule in our DFT code, with a search for lower electronic states (4 atoms): 27 s on 8 vCPUs (AMD EPYC).", "r²SCAN+rVV10 search for saddles and their ends in our DFT code, with the learned potential PET-MAD choosing the steps (147 atoms): 6,251 s on 16 vCPUs (Intel Xeon).", "rev-vdW-DF2 single point of a molecule in our DFT code, with a search for lower electronic states (4 atoms): 10 s on 8 vCPUs (AMD EPYC).", "RPBE single point of a molecule in our DFT code, with a search for lower electronic states (4 atoms): 5 s on 8 vCPUs (AMD EPYC).", "HSE06-D3(BJ) single point of a molecule in our DFT code, with a search for lower electronic states (4 atoms): 11 s on 8 vCPUs (AMD EPYC).", "ωB97M-V single point of a molecule in our DFT code, with a search for lower electronic states (4 atoms): 32 s on 8 vCPUs (AMD EPYC).", "rev-vdW-DF2 single point in our DFT code, with a search for lower electronic states (143 atoms): 142 s on 16 vCPUs (Intel Xeon).", "RPBE single point in our DFT code, with a search for lower electronic states (143 atoms): 134 s on 16 vCPUs (Intel Xeon).", "HSE06-D3(BJ) single point in our DFT code, with a search for lower electronic states (143 atoms): 20 s on one H100.", "ωB97M-V single point in our DFT code, with a search for lower electronic states (143 atoms): 44 s on one H100.", "rev-vdW-DF2 single points on 3 structures in our DFT code, with a search for lower electronic states (147 atoms): 268 s on 16 vCPUs (AMD EPYC).", "RPBE single points on 3 structures in our DFT code, with a search for lower electronic states (147 atoms): 157 s on 16 vCPUs (AMD EPYC).", "HSE06-D3(BJ) single points on 3 structures in our DFT code, with a search for lower electronic states (147 atoms): 47 s on one H100.", "ωB97M-V single points on 3 structures in our DFT code, with a search for lower electronic states (147 atoms): 127 s on one H100.", "r²SCAN+rVV10 force constants by finite differences in our DFT code, 4 runs (143 to 147 atoms): 774 to 1,830 s each on 16 vCPUs (AMD EPYC, Intel Xeon).", "r²SCAN+rVV10 force constants by finite differences in our DFT code (4 atoms): 42 s on 8 vCPUs (AMD EPYC).", "single points of a molecule or a capped cluster in HSE06-D3(BJ), ωB97M-V, r²SCAN+rVV10, in a triple-zeta basis, in our DFT code, 5 runs (4 to 17 atoms): 3 to 26 s each on 8 vCPUs (AMD EPYC, AMD EPYC 9755, Intel Xeon).", "CCSD(T) of a molecule or a capped cluster in a triple-zeta basis, with MP2 in a quadruple-zeta one, in our DFT code, 5 runs (4 to 17 atoms): 5 to 700 s each on 8 vCPUs (AMD EPYC, AMD EPYC 9755, Intel Xeon)."]}